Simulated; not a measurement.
{"formula": "GaAs", "space_group": "F-43m", "property": "point defect", "of": {"defect": "Ce on Ga's site"}, "method": {"name": "r²SCAN supercell at one k-point, searched from several starting structures in PBEsol, corrected for its size, and set against HSE06's band edges, with the energies of the states that are stable or nearly so from a larger supercell of 128 atoms", "program": "VASP 6.6.1, with our DFT code for the band edges and the permittivity, and pydefect 0.10.1 for the correction", "known_error": "Levels of a 4f shell weren't checked against measurement, but in r²SCAN Eu's lay 1.1 and 2.9 eV nearer the valence band, in two crystals, than an empirical model of spectra puts them; formation energies were 0.5 eV off for Schottky and Frenkel pairs, nearly all in halides, and a like calculation of neutral oxygen vacancies was 0.8 eV off; those tests had no larger supercell."}, "notes": ["Where Ce has a partly filled d or f shell, its levels are less sure, since r²SCAN misplaces such a shell. Spin–orbit coupling is left out, though it is strong in the f shell of Ce.", "Only the nearest neighbours are listed, so longer bonds may be left out."], "caution": "Some of these results are doubtful; see the notes after them.", "values": {"host_band_gap_eV": 1.35, "stable_charges": [1, 0], "transition_levels": [{"charges": "+1/0", "above_valence_band_eV": 0.26, "below_conduction_band_eV": 1.09}], "formation_energy_with_fermi_level_at_valence_band_top_eV": {"+1": 2.73, "0": 2.99, "-1": 4.89}, "formation_energy_with_fermi_level_in_mid_gap_eV": 2.99, "growth_for_these_energies": {"favours_the_defect": "most", "chemical_potentials_from_elements_at_0_K_eV": {"Ce": -2.6, "Ga": 0.0}, "in_equilibrium_with": ["solid CeAs from the Materials Project"]}, "unpaired_electrons": {"+1": 0, "0": 1}, "capture_of_a_carrier": {"charge_before": 1, "captures": "electron", "zero_phonon_line_eV": 1.09, "relaxation_energy_eV": 0.25, "mean_phonon_energy_meV": 15, "huang_rhys_factor": 16.7, "classical_barrier_to_nonradiative_capture_eV": 0.73, "emission_peak_if_radiative_eV": 0.84, "emission_width_at_300_K_eV": 0.27}}, "structure": {"cell": {"a": 5.666}, "sites": [["Ga", "4a", 0, 0, 0], ["As", "4c", 0.25, 0.25, 0.25]], "relaxed_in": "r²SCAN", "starting_structure": "a measured one from the Crystallography Open Database"}, "ground_state": {"method": "r²SCAN", "program": "our DFT code", "energy_above_hull_meV_per_atom": 0, "magnetic_order": "none"}, "notes_on_the_results": {"notes": ["Charges from +1 to −3 were calculated, in a supercell of 54 atoms whose images lie 12.0 Å apart. There, at one mean-value k-point, away from Γ, VASP relaxed 19 defect structures with PBEsol, and then, with r²SCAN, the best at each charge that the defect held. A relaxation stops, often at its first step in the second functional, once it is predicted to gain under 4 meV more in the first or 8 meV in the second, and that gain is counted. One that runs out of steps may have up to 50 meV left. The size correction (after Kumagai and Oba) uses a static permittivity of 13.6.", "Aligned by the mean electrostatic potential, HSE06's valence-band top lies 0.16 eV below r²SCAN's, and its conduction-band bottom 0.25 eV above r²SCAN's, whose gap is 0.94 eV with the supercell's settings. Unless it is said below, a deep level stays put while those edges move, so its depth changes by that edge's shift.", "With r²SCAN, VASP also relaxed the states that are stable or nearly so in a larger supercell, of 128 atoms whose images lie 16.0 Å apart, and corrected them likewise. That changed their energies by +0.10 eV at +1 and +0.01 eV at 0. The results include those changes, while the structures, the relaxation that follows a capture and any other state's energy are the first cell's. Counting from the valence-band top, the first cell alone gave (+1/0) at 0.35 eV.", "At a charge of +1, it has 3 As at 2.70 Å and 3 Ga at 3.12 to 3.17 Å, where Ga had 4 As at 2.45 Å, and lies 1.5 Å off the site. At a charge of 0, with one unpaired electron and 97% of the atoms' spin on one Ce, it has 4 As at 2.72 to 3.18 Å and 3 Ga at 3.24 to 3.29 Å, where Ga had 4 As at 2.45 Å, and lies 1.2 Å off the site.", "At a charge of +1 the defect can capture an electron from the conduction-band bottom, which frees 1.09 eV. The atoms then move, by 3.4 amu^½ Å in mass-weighted distance, and give 0.25 eV to phonons, so the emission peaks at 0.84 eV. Of that relaxation, 0.02 eV is the correction for the cell's size, mostly for the ions' polarisation beyond it. The motion and its forces are only those within the cell. By the forces that set off that motion, the phonons' mean energy is 15 meV, and so the Huang–Rhys factor is 17. That makes the band 0.14 eV wide at half its height in the cold, and 0.27 eV at 300 K. The two states' parabolas cross 0.73 eV up, which is the classical barrier to capture without light. Any error in HSE06's gap passes into these energies. Stiff modes rule the phonons' mean energy, so the Huang–Rhys factor is a lower bound. This isn't the light of a transition within Ce's own d or f shells, which wasn't calculated. In our tests in GaN, this method's emission peaks were 0.15 to 0.9 eV too low.", "With the Fermi level at the valence-band top, the formation energy is 7.23 eV at a charge of −2 and 9.51 eV at −3. By these runs those charges are never stable, and in a larger cell the defect may not keep them.", "The remaining notes are on the crystal's structure and ground state.", "At its size, the gap in r²SCAN is typically 20 to 40% too narrow, by our tests, and can be under half the real one."]}, "run_times": {"this_property": ["Our DFT code, r²SCAN single point (2 atoms, 6×6×6 k-mesh): 3 s on 4 vCPUs (AMD EPYC).", "Our DFT code, HSE06 single point with band energies (2 atoms, 7×7×7 k-mesh, bands at 1 k-point): 8 s on 16 vCPUs (AMD EPYC).", "Our DFT code, r²SCAN single point with band energies (2 atoms, 7×7×7 k-mesh, bands at 4 k-points): 4 s on 4 vCPUs (AMD EPYC).", "Our DFT code, r²SCAN DFPT Γ-point phonons, permittivity and Born charges with their ground state (2 atoms, 8×8×8 k-mesh, 8×8×8 k-mesh for the density and further k-points of its own for the field's response): 16 s on 4 vCPUs (Intel Xeon).", "pydefect, finite-size charge corrections, 23 runs: 1 to 3 s each on 4 vCPUs, summing to 47 s.", "Its runs, timed or not, include those on the perfect crystal, and any on an element, but not those behind its hull of competing phases."]}}